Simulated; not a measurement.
{"formula": "RbCrP2S7", "space_group": "C2", "property": "relaxed structure and formation energy", "method": {"name": "r²SCAN", "program": "dft", "known_error": "On compounds other than oxides and halides in our tests, it missed measured formation enthalpies by 0.06 eV per atom and volumes by 1.6% on average. Its competing phases and elements may have used any of our builds. Put on one zero, their energies agreed within 0.13 meV per atom in nine of ten, but about one magnetic run in fifty ended in another state."}, "notes": ["A learned potential took the relaxation's first steps, and DFT finished it. No distortion of lower symmetry was looked for, except any that an order of spins or orbitals brings, so the crystal may be unstable against one.", "The hull is built from a list of measured and predicted phases of these elements, in the same method. Most of those were relaxed by a learned potential and then loosely by DFT, which in a few left the potential's cell as it was.", "In our tests the cohesive energies of 22 transition metals missed by 0.4 eV per atom on average, and a compound carries its elements' errors in proportion.", "A label such as S1 counts that element's sites, in the structure's order.", "Our list of phases has no other structure of this formula, so none was compared.", "Its gap is called direct or indirect in the zone of the magnetic cell, which is twice as large as the crystal's primitive cell and folds its bands.", "r²SCAN can choose the wrong magnetic order, or give one to a crystal that really has none."], "caution": "Some of these results are doubtful; see the notes after them.", "structure": {"cell": {"a": 8.606, "b": 9.685, "c": 6.596, "beta": 96.92}, "sites": [["Rb", "2a", 0, 0, 0], ["Cr", "2b", 0, 0.4004, 0.5], ["P", "4c", 0.2017, 0.7469, 0.5755], ["S", "2b", 0, 0.8754, 0.5], ["S", "4c", 0.1445, 0.5731, 0.717], ["S", "4c", 0.1631, 0.3714, 0.2289], ["S", "4c", 0.1797, 0.2306, 0.6698]], "relaxed_in": "r²SCAN", "before_relaxation": {"source": "a calculated one from the Open Quantum Materials Database", "space_group": "C2", "cell": {"a": 8.609, "b": 9.7, "c": 6.566, "beta": 97.3}, "sites": [["Rb", "2a", 0, 0, 0], ["Cr", "2b", 0, 0.4039, 0.5], ["P", "4c", 0.2025, 0.7495, 0.576], ["S", "2b", 0, 0.8796, 0.5], ["S", "4c", 0.1448, 0.5751, 0.7185], ["S", "4c", 0.16, 0.3747, 0.2277], ["S", "4c", 0.1793, 0.2349, 0.6714]]}}, "values": {"formation_energy_eV_per_atom": -0.731, "energy_above_hull_meV_per_atom": 0, "cohesive_energy_eV_per_atom": 3.61, "band_gap_eV": 2.16, "gap_is_direct": false, "least_direct_gap_eV": 2.19, "density_g_per_cm3": 2.58, "volume_Å3_per_atom": 24.81, "magnetic_order": "antiferromagnetic", "kind_of_order_is_decided_in_this_method": true, "net_moment_μB_per_formula_unit": 0.0, "dimensions_of_bonding": 3, "is_polar": true, "nearest_neighbours_Å": {"P–S": 2.01, "Cr–S": 2.42, "Rb–S": 3.46}, "neighbours": {"Rb": "10 S at 3.46 to 4.08 Å [2 more S at 4.21 Å]", "Cr": "6 S (2 at 2.42 and 4 at 2.44 Å) [CrS₆ octahedron, angles 82 to 102°]", "P": "4 S at 2.01 to 2.15 Å", "S1": "2 P at 2.15 Å (109° apart) and 2 Rb at 3.51 Å", "S2 and S4": "1 P at 2.01 to 2.02 Å, 1 Cr at 2.44 Å (P–S–Cr 86 to 116°) and 1 Rb at 3.46 to 3.60 Å", "S3": "1 P at 2.03 Å, 1 Cr at 2.42 Å (P–S–Cr 86°) and 2 Rb at 3.65 and 4.08 Å"}, "shortest_distances_of_other_pairs_Å": {"Rb–P": 4.25}, "lowest_mixture_of_other_formulas": [{"formula": "CrPS4", "space_group": "C2/m", "share_of_atoms": 0.545, "formation_energy_eV_per_atom": -0.62, "structure_is_from": "the Materials Project"}, {"formula": "Rb2P2S6", "space_group": "Immm", "share_of_atoms": 0.455, "formation_energy_eV_per_atom": -0.817, "structure_is_from": "the Materials Project"}], "energy_above_that_mixture_meV_per_atom": -22}, "notes_on_the_results": {"notes": ["Through its 6 S, Cr shares edges with 2 P, and corners with 2 P. Through its 4 S, P shares an edge with 1 Cr, and corners with 1 Cr and 1 P (P–S–P 109°). That count leaves out Rb.", "The formation energy is relative to bcc Rb, antiferromagnetic bcc Cr, black P (measured enthalpies usually start from red P or else from white P, which lies higher) and orthorhombic S₈.", "The relaxed crystal is itself among the listed phases, one from OQMD.", "Without a U, the gap in r²SCAN of a compound with moments on an open d shell can be several times too narrow."]}, "run_times": {"relaxation_and_ground_state": ["The learned potential PET-OMat, first guess at the structure, which DFT may not use (11 atoms): 7 s on 4 vCPUs (Intel Xeon).", "r²SCAN single point, 7 runs: from 12 s (11 atoms, 36 k-points, light settings) to 31 s (22 atoms, 18 k-points, spin-polarised, light settings) on 4 vCPUs (Intel Xeon), summing to 2.2 min.", "r²SCAN single point, 7 runs (spin-polarised): from 10 s (22 atoms, 21 k-points, light settings) to 35 s (22 atoms, 72 k-points) on 16 vCPUs (Intel Xeon), summing to 2.0 min.", "r²SCAN relaxation (11 atoms, 36 k-points, spin-polarised, 7 steps): 19 s on 16 vCPUs (Intel Xeon).", "r²SCAN single point with band energies, 2 runs (22 atoms, 72 k-points, spin-polarised): 49 s (bands at 56 k-points) and 51 s (bands at 15 k-points) on 16 vCPUs (Intel Xeon).", "Together these used 73 vCPU-minutes."]}}